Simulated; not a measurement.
{"fragment": "HCl", "formula": "HCl", "covered_by": "Cl*, 10 in the cell, or 8.5 a nm²", "face": "CoSi(100)", "about": "Part of a network of reactions for the thermal atomic layer deposition of CoSi on itself. The slab was cut from the crystal at rev-vdW-DF2's lattice (a = 4.419 Å), and is 7.5 Å thick, with its lowest 50% of atoms held and Co and Si outermost. In rev-vdW-DF2 it had the lowest surface energy, by only 1 to 3%, of 29 endings of 6 low-index faces that aren't polar, each in its smallest cell, at chemical potentials midway between those of the film's equilibria with its two neighbouring solids. In rev-vdW-DF2's tests of this slab with Cl, CO and an adatom, a finer k-mesh than the energies' moved an energy of adsorption by up to 0.008 eV (0.5%), a wider cell (where the site was the same) by 0.005 eV (0.3%), and more held layers by 0.01 eV (0.7%), where the percentages are of those energies' mean size. The clean slab has no moment in rev-vdW-DF2, but r²SCAN+rVV10 has a magnetic state that is 20 meV an atom lower, which isn't used.", "method": "Plane-wave PAW DFT in our DFT code. rev-vdW-DF2 made the structures and vibrations, from starts that learned potentials proposed, and r²SCAN+rVV10, optB88-vdW and RPBE are single points on those structures. optB88-vdW is close kin to rev-vdW-DF2, so their agreement shows little. RPBE has no dispersion, so it binds large fragments too weakly, to the slab and to each other. A star marks what is adsorbed. Energies are electronic, with no zero-point energy unless they say so. PET-MAD ran with D3 dispersion. The slab is Co48Si48, with its lowest 48 atoms held, in a cell of 1.17 nm² by 25 Å, with a dipole correction. Its k-mesh is 2×2 shifted for structures and 3×3 for energies, which are extrapolated from a Gaussian smearing of 0.2 eV. Each energy had a search for lower electronic states. rev-vdW-DF2's also tested for a magnet, and the other methods have spin only where it found one. In a bond or a structure the slab's atoms are marked (s) and the layer's (l), and z is from the slab's highest atom under the layer alone. Atoms count as bonded within 1.22 times the sum of their covalent radii plus 0.1 Å, and hollows of different stacking aren't told apart. Wavenumbers are with the slab held still, so by the reduced mass the stretch of a bond to one of its atoms is too low, by up to about half where that atom is much the lighter. The layer is held still too, so the stretch of a heavy atom's bond to one of its light atoms can be several times too low. The layer's copies are spectators, and whatever the equation names is added to them. Every structure has that same count, which stay whole on the slab but are arranged anew, and its energy is taken against the layer alone, as its own search arranged it, which needn't be the lowest way. What is added can squeeze the spectators into the rest of a small cell, which can cost more than on a wide face at this coverage. Only a metal atom that is added, bare or in a complex, may bond to spectators, and not if one of its ligands is their like. Any other bond to one counts as another species, and so as another step. Whether such a layer would form, or last at a process's temperature, isn't tested here.", "the_layer_alone_in_rev-vdW-DF2": {"copies_by_their_bonds": {"Cl to 1 Co and 1 Si": 8, "Cl to 1 Si": 2}, "it_rebuilds_the_face": "It moves atoms of the slab by up to about 1.1 Å."}, "known_errors": ["Against 9 binding energies of H, O and small molecules on Ru, Rh and Ir, derived from measurements, the mean absolute error was 0.33 eV (29% of the mean size) in rev-vdW-DF2, 0.49 (43%) in r²SCAN+rVV10, 0.33 (29%) in optB88-vdW and 0.29 (25%) in RPBE. In rev-vdW-DF2, all of them were too strong. RPBE's error is mostly that of NH₃ and two alkanes, which it binds too weakly or not at all. In rev-vdW-DF2, 7 differences between them of over 0.2 eV (0.61 on average) were 25% off, and 100% had the right sign. So rev-vdW-DF2 missed our pass mark (0.2 eV and 25%, with differences under 50% off and 85% right in sign). Trends between faces are barely tested. No measured case had a halogen, a precursor or a large ligand, or was on Mo or a compound.", "That check is of clean faces. Among spectators only two values were checked, water's binding among O on Ru and CO's barrier to burning among O on Rh (with 0.44 of a layer, against the measured 0.5), and the mean absolute error was 0.18 eV (20% of the mean size) in rev-vdW-DF2, 0.33 (37%) in r²SCAN+rVV10, 0.18 (21%) in optB88-vdW and 0.27 (30%) in RPBE. These are too few for a pass.", "A lower arrangement may exist. A fragment that is no step's reactant has seldom had such a start.", "Of 161 random states and tops on covered faces, a search twice as long from another seed found one lower by over 0.1 eV for 29 (18%), by 1.12 eV at most, and only a higher one for 25. It found one for 1 of the 2 that had none.", "In 14 random cases with no spin in the narrower cells, VASP's r²SCAN+rVV10 gave the saddles' heights over their two ends within 0.008 eV of this program's on average (1.0% of their mean size), and 0.04 eV at worst."], "search": "The learned potential PET-MAD relaxed 124 starts, and then 64 changes to the lowest. Some were set aside, as it bonded to a spectator (18 starts); it broke up (1 start); one of the slab's atoms left its site (1 start). Another learned potential relaxed the lowest again. DFT relaxed 5 of the proposed structures.", "reaction": "HCl(g) → HCl*", "its_energy_eV": {"covered": {"rev-vdW-DF2": -0.22, "r²SCAN+rVV10": -0.23, "optB88-vdW": -0.27, "RPBE": 0.06, "range": "0.33 eV, 169% of their mean size (0.05 eV without RPBE)", "signs": "differ, but only by RPBE's"}, "clean": {"rev-vdW-DF2": -0.47, "r²SCAN+rVV10": -0.57, "optB88-vdW": -0.47, "RPBE": -0.04}}, "rise_from_the_clean_face_eV": {"rev-vdW-DF2": 0.25, "r²SCAN+rVV10": 0.34, "optB88-vdW": 0.2, "RPBE": 0.09, "range": "0.25 eV, 114% of their mean size (0.14 eV without RPBE)", "signs": "agree"}, "in_rev-vdW-DF2": {"bonded": "it lies clear of the slab", "bonded_on_the_clean_face": "Cl to 1 Co", "bonds_to_the_slab_Å": "none, and the nearest contact is 4.11 Å", "own_bonds_Å": {"Cl1–H2": 1.3}, "bader_charge_e": -0.01, "bader_charges_e": {"Cl1": -0.3, "H2": 0.29}, "work_function_eV": {"the_layer_alone": 5.66, "with_it": 5.91}, "wavenumbers_cm-1": "33 45 59 234 280 2722", "to_the_nearest_spectators_Å": ["H2–Cl(l) 2.44", "Cl1–Cl(l) 3.61", "Cl1–Cl(l) 3.74"], "structure_Å": "Cl1 0.00 0.00 3.66; H2 0.95 -0.22 2.79; Cl(l) 2.88 -0.88 1.46; Cl(l) -0.86 1.67 0.57; Cl(l) -0.45 -2.71 1.12"}, "notes": ["HCl* is bound differently on the clean face (Cl to 1 Co), so the two faces' values are of unlike states."], "notes_on_the_results": {"doubts": ["HCl*, with the layer, moves an atom of the slab by about 1.15 Å, so it doesn't simply lie on the face as that was cut."]}, "run_times": ["a search for a fragment's layers with the learned potential PET-MAD (114 atoms): 3,923 s on 16 vCPUs (AMD EPYC).", "anneals by molecular dynamics, and relaxations with a learned potential, and not DFT (106 atoms): 85 s on one shared H100.", "relaxations with a learned potential, and not DFT, 2 runs (106 to 108 atoms): 1 s each on one shared H100.", "rev-vdW-DF2 relaxation of a slab in our DFT code, 9 runs (106 to 108 atoms): 100 to 312 s each on 16 vCPUs (AMD EPYC, Intel Xeon).", "rev-vdW-DF2 single point on a slab in our DFT code, with a search for lower electronic states, 3 runs (106 to 108 atoms): 36 to 824 s each on 16 vCPUs (AMD EPYC, Intel Xeon).", "a search for a fragment's poses with the learned potential PET-MAD (98 atoms): 253 s on 16 vCPUs (AMD EPYC).", "a search for a fragment's poses among spectators with the learned potential PET-MAD (108 atoms): 768 s on 16 vCPUs (AMD EPYC).", "r²SCAN+rVV10 single point on a slab in our DFT code, with a search for lower electronic states, 2 runs (106 to 108 atoms): 188 to 291 s each on 16 vCPUs (AMD EPYC, Intel Xeon).", "optB88-vdW single point on a slab in our DFT code, with a search for lower electronic states, 2 runs (106 to 108 atoms): 56 to 82 s each on 16 vCPUs (AMD EPYC).", "RPBE single point on a slab in our DFT code, with a search for lower electronic states, 2 runs (106 to 108 atoms): 47 to 89 s each on 16 vCPUs (AMD EPYC, Intel Xeon).", "rev-vdW-DF2 force constants of an adsorbate by finite differences in our DFT code (108 atoms): 627 s on 16 vCPUs (Intel Xeon)."]}